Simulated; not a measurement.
{"formula": "Ba2SrCaPd", "space_group": "P4/mmm", "property": "optical response and colour of a metal", "method": {"name": "r²SCAN", "program": "dft", "known_error": "In our tests on 21 metals, its reflectance near 633 nm missed the measured one by 4 percentage points in the median, but by 19 to 28 in copper, TiN and AuAl₂, and in an earlier test by 38 in VN."}, "notes": ["The spectrum is that of independent particles, without local fields or spin–orbit coupling. The free electrons' damping isn't calculated, but taken as 0.1 eV. The transitions between bands are smeared by 0.1 eV, and their lifetimes, which would smooth peaks and dips, are left out.", "A reflectance is a flat surface's at normal incidence, and the colour is that of its mirror reflection in daylight. They and ε are means over polarisations. The film is free-standing and has that mean ε, and the sunlight is AM1.5G. The sphere is far smaller than the wavelength, and a value for a range is a mean over photon energy. The dip is the lowest clear local minimum from 390 to 750 nm, and its place is only rough.", "The lowest plasmon is taken as the first energy at which ε₁ rises through zero with an ε₂ under 2, or under 5 if that zero is sharp. The strongest peak of energy loss can lie far higher."], "structure": {"cell": {"a": 6.323, "c": 5.901}, "sites": [["Ba", "2e", 0, 0.5, 0.5], ["Sr", "1a", 0, 0, 0], ["Ca", "1c", 0.5, 0.5, 0], ["Pd", "1d", 0.5, 0.5, 0.5]], "relaxed_in": "r²SCAN", "starting_structure": "a calculated one from the Alexandria database"}, "values": {"unscreened_plasma_energy_of_free_electrons_eV": 2.59, "least_unscreened_plasma_energy_over_polarisations_eV": 2.5, "polarisation_of_plasmon_and_onset": "along c", "lowest_plasmon_eV": 5.03, "interband_onset_eV": null, "reflectance_percent": {"450 nm": 35, "550 nm": 57, "633 nm": 61, "650 nm": 60}, "permittivity_at_633_nm": {"ε1": -6.4, "ε2": 8.2}, "dip_in_reflectance": {"wavelength_nm": 470, "reflectance_percent": 32}, "interband_ε2": {"0.5 eV": 35, "0.75 eV": 33, "1 eV": 28, "1.25 eV": 17, "1.5 eV": 15, "2 eV": 7.5, "3 eV": 5.5, "5 eV": 2.0}, "plasmonic_quality_−ε1/ε2_at_633_nm": 0.78, "colour_CIELAB": {"L*": 79, "a*": 1, "b*": 21, "C*": 21}, "sunlight_absorbed_by_an_opaque_piece_percent": 43, "daylight_through_a_10_nm_film_percent": 57, "width_of_hyperbolic_range_eV": 0.0, "absorption_of_a_small_sphere_in_water_um2_per_um3": {"400 to 700 nm": 43, "700 to 1350 nm": 8.6}, "mean_interband_ε2_from_800_to_2500_nm": 25}, "ground_state": {"method": "r²SCAN", "program": "dft", "energy_above_hull_meV_per_atom": 52, "magnetic_order": "none"}, "notes_on_the_results": {"notes": ["The free electrons' plasma energy is 2.59 eV (2.5 across c and 2.8 along c). The plasmon is given for light polarised along c, where the crystal conducts best. That polarisation's ε₁ first rises through zero at 2.74 eV, but with an ε₂ of 4.3 that is too damped to count as a plasmon. With such a loss a zero counts only if its width is under a fifth of its energy, and this one's width is 1.51 eV. The lowest zero that is sharp, or has little loss, is the plasmon at 5.03 eV. By axis, the lowest plasmons are: 7.17 eV (a zero at 0.56 eV is too damped) across c and 5.03 eV (a zero at 2.74 eV is too damped) along c.", "Up to 8 eV, the mean ε₂ of the transitions between bands has a local peak of 6.2 at 2.9 eV. For light polarised along c, the ε₂ of the transitions between bands is already over 1 at 0.3 eV, the lowest energy that is looked at, so no onset is given. A clear window, in which it stays under 1 just above the plasmon, is looked for only where the plasmon lies under 5 eV.", "At 633 nm, depending on the polarisation, it reflects 63% across c and 56% along c, a contrast of 6 points by the unrounded values.", "Between 0.5 and 5 eV, a small sphere of it in water absorbs with its most prominent peak at 3.88 eV, where its cross-section for each volume is 98 μm² per μm³ and ε is −2.1 + 2.8i for the polarisation that absorbs most. The sphere's plasmon needs ε₁ near −3.5 and a small ε₂.", "From 5.03 eV to 5.78 eV, ε₁ is negative for one polarisation and positive for another, and that is the widest of several such stretches. But to count as hyperbolic it has to be larger in size than ε₂ in both, and no such range is 0.05 eV wide. Within that stretch it comes nearest at 5.16 eV, where ε is −0.59 + 2.1i across c and 0.38 + 1.8i along c."]}, "run_times": {"this_property": ["r²SCAN single point with independent-particle optics (5 atoms, 250 k-points, 117 bands, k·p interpolation between the k-points): 41 s on 4 vCPUs (AMD EPYC)."]}}